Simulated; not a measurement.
{"formula": "Zr2Co", "space_group": "I4/mcm", "property": "plasma frequency and Fermi velocity", "method": {"name": "r²SCAN", "program": "The DFT code and BoltzTraP2 26.3.1", "known_error": "In our tests on 28 metals, its plasma frequencies missed the measured ones by 13% in the median and were mostly too high, most of all in the magnets Fe and FeSn, at 1.7 and 2.6 times the measured."}, "notes": ["BoltzTraP2 interpolated the bands from 1151 irreducible k-points. The sums over the Fermi surface are at 300 K, without spin–orbit coupling, averaged over magnetic domains. The plasma frequency is Drude's, unscreened. All electrons are taken to have one mean free path λ, which isn't calculated. Correlations that make electrons heavier are left out.", "These are the figures of the magnetic order that is given, and can change much with that order.", "The remaining notes are on the crystal's structure and ground state.", "r²SCAN puts the magnetic metals Cr, Fe and Co too low in energy beside many of their compounds, so one that has been made can seem unstable, most of all where that element is among its competing phases.", "r²SCAN can give a metal moments that are too large, or that the real one lacks, and can choose the wrong order."], "caution": "The crystal's structure or ground state is in some doubt; see the notes after the results.", "values": {"plasma_frequency_eV": 2.61, "rms_fermi_velocity_1e5_m_per_s": 2.38, "resistivity_times_mean_free_path_1e-16_ohm_m2": 18.7, "lowest_plasma_frequency_eV": 2.59, "highest_plasma_frequency_eV": 2.64, "resistivity_times_mean_free_path_along_best_axis_1e-16_ohm_m2": 18.6, "resistivity_times_mean_free_path_along_worst_axis_1e-16_ohm_m2": 19.1}, "structure": {"cell": {"a": 6.318, "c": 5.598}, "sites": [["Zr", "8h", 0.1752, 0.6752, 0], ["Co", "4a", 0, 0, 0.25]], "relaxed_in": "r²SCAN", "starting_structure": "a measured one from the Crystallography Open Database"}, "ground_state": {"method": "r²SCAN", "program": "dft", "energy_above_hull_meV_per_atom": 46, "magnetic_order": "antiferromagnetic"}, "notes_on_the_results": {"notes": ["The plasma frequency is 2.59 eV in the ab plane and 2.64 along c, with a root mean square of 2.61.", "The resistivity times λ is 18.6 × 10⁻¹⁶ Ω m² in the ab plane and 19.1 along c, with a harmonic mean of 18.7.", "The remaining notes are on the crystal's structure and ground state.", "Learned potentials relaxed some other structures of this formula and put them higher, and DFT didn't calculate them, so one may still be lower.", "In its magnetic order, a distortion strains the crystal by up to 0.2%, which is averaged out in the structure that is given."]}, "run_times": {"this_property": ["r²SCAN single point with band energies, 9 runs (12 atoms, 384 k-points, spin-polarised): from 33 s (bands at 80 k-points) to 62 s (bands at 428 k-points) on 16 vCPUs (AMD EPYC), summing to 8.1 min.", "BoltzTraP2, band interpolation and Boltzmann transport, 4 runs (12 atoms): from 5 s (20 bands, 80 irreducible k-points) to 15 s (22 bands, 1,151 irreducible k-points) on 4 vCPUs (AMD EPYC), summing to 30 s.", "Together these used 2.2 vCPU-hours."]}}